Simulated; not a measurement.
{"series": "Ions by the loss of PH3 from MMe(PH3), in the gas", "what_changes": "the central atom, M", "about": "These values are gathered from the members' own records, and the series may have further members that aren't given here. A pair of members is compared in the methods that have both. The methods disagree on it if two put it in opposite orders, each by more than any stated margin, and it's otherwise too close to tell if one is within that margin. Signs are counted likewise. A percentage is null where the mean size is within the margin. Agreement between methods doesn't show that they're right.", "quantities": [{"quantity": "the threshold at 0 K of dissociative ionisation, in eV", "methods_and_checks": ["A threshold is the least energy that an electron has to bring for the parts at rest, with no barrier or resonance calculated, and a negative one means that the step gives out energy. Single points in PySCF, in a triple-zeta basis with diffuse functions (quadruple zeta for CCSD(T)), on ωB97X-D3(BJ) structures, with a shared spin–orbit shift and, unless the value is vertical, zero-point energy. A member may never have been made. Each ion has the lowest form that any start reached. Other isomers weren't searched for, and may lie lower. The check that follows covers only the members that are marked as within it. On 16 measured thresholds of dissociative ionisation (of halomethanes, three hydrides and three carbonyls), ωB97M-V is off by a mean of 0.25 eV (2.1%), which passes the limit of 3% that was set beforehand, as do its trends."], "members": [{"member": "e⁻ + AuMe(PH3) → AuMe⁺ + PH3 + 2 e⁻", "ωB97M-V": 10.64, "PBE0-D3(BJ)": 10.83, "r²SCAN-D4": 10.99, "B2GP-PLYP-D3(BJ)": 10.98, "CCSD(T)": 10.89}, {"member": "e⁻ + BMe(PH3) → BMe⁺ + PH3 + 2 e⁻", "note": "The singlet of BMe(PH3) lies too close to its triplet to be sure of its spin.", "ωB97M-V": 8.79, "PBE0-D3(BJ)": 9.21, "r²SCAN-D4": 9.19, "B2GP-PLYP-D3(BJ)": 8.85, "CCSD(T)": 8.88}, {"member": "e⁻ + AlMe(PH3) → AlMe⁺ + PH3 + 2 e⁻", "ωB97M-V": 7.82, "PBE0-D3(BJ)": 7.82, "r²SCAN-D4": 7.7, "B2GP-PLYP-D3(BJ)": 7.8, "CCSD(T)": 7.94}, {"member": "e⁻ + GaMe(PH3) → GaMe⁺ + PH3 + 2 e⁻", "ωB97M-V": 7.91, "PBE0-D3(BJ)": 7.88, "r²SCAN-D4": 7.87, "B2GP-PLYP-D3(BJ)": 7.91, "CCSD(T)": 7.98}, {"member": "e⁻ + InMe(PH3) → InMe⁺ + PH3 + 2 e⁻", "ωB97M-V": 7.53, "PBE0-D3(BJ)": 7.46, "r²SCAN-D4": 7.42, "B2GP-PLYP-D3(BJ)": 7.5, "CCSD(T)": 7.55}], "agreement": {"margin": 0.05, "all methods": {"on_each_member's_sign": {"agree": 5, "disagree": 0}, "on_each_pair's_order": {"agree": 9, "disagree": 0, "too_close_to_tell": 1}}, "PBE0-D3(BJ) against ωB97M-V": {"on_each_member's_sign": {"agree": 5, "disagree": 0}, "on_each_pair's_order": {"agree": 10, "disagree": 0}, "mean_difference": 0.102, "mean_absolute_difference_as_percent_of_the_mean_size": 1.7, "mean_absolute_difference_in_changes_between_members_as_percent_of_their_mean_size": 16.7}, "r²SCAN-D4 against ωB97M-V": {"on_each_member's_sign": {"agree": 5, "disagree": 0}, "on_each_pair's_order": {"agree": 10, "disagree": 0}, "mean_difference": 0.096, "mean_absolute_difference_as_percent_of_the_mean_size": 2.4, "mean_absolute_difference_in_changes_between_members_as_percent_of_their_mean_size": 20.9}, "B2GP-PLYP-D3(BJ) against ωB97M-V": {"on_each_member's_sign": {"agree": 5, "disagree": 0}, "on_each_pair's_order": {"agree": 10, "disagree": 0}, "mean_difference": 0.07, "mean_absolute_difference_as_percent_of_the_mean_size": 1.1, "mean_absolute_difference_in_changes_between_members_as_percent_of_their_mean_size": 11.4}, "CCSD(T) against ωB97M-V": {"on_each_member's_sign": {"agree": 5, "disagree": 0}, "on_each_pair's_order": {"agree": 9, "disagree": 0, "too_close_to_tell": 1}, "mean_difference": 0.11, "mean_absolute_difference_as_percent_of_the_mean_size": 1.3, "mean_absolute_difference_in_changes_between_members_as_percent_of_their_mean_size": 7.1}}}, {"quantity": "the threshold at 0 K of dissociative attachment, with the electron on what remains, in eV", "methods_and_checks": ["A threshold is the least energy that an electron has to bring for the parts at rest, with no barrier or resonance calculated, and a negative one means that the step gives out energy. Single points in PySCF, in a triple-zeta basis with diffuse functions (quadruple zeta for CCSD(T)), on ωB97X-D3(BJ) structures, with a shared spin–orbit shift and, unless the value is vertical, zero-point energy. A member may never have been made. Each ion has the lowest form that any start reached. Other isomers weren't searched for, and may lie lower. Thresholds of attachment aren't checked against measurements."], "members": [{"member": "e⁻ + AuMe(PH3) → AuMe⁻ + PH3", "ωB97M-V": 0.88, "PBE0-D3(BJ)": 0.89, "r²SCAN-D4": 0.85, "B2GP-PLYP-D3(BJ)": 0.96, "CCSD(T)": 0.81}, {"member": "e⁻ + InMe(PH3) → InMe⁻ + PH3", "ωB97M-V": 0.02, "PBE0-D3(BJ)": -0.05, "r²SCAN-D4": -0.13, "B2GP-PLYP-D3(BJ)": 0.07, "CCSD(T)": -0.03}], "agreement": {"margin": 0.05, "all methods": {"on_each_member's_sign": {"agree": 1, "disagree": 1}, "on_each_pair's_order": {"agree": 1, "disagree": 0}}, "PBE0-D3(BJ) against ωB97M-V": {"on_each_member's_sign": {"agree": 1, "disagree": 0, "too_close_to_tell": 1}, "on_each_pair's_order": {"agree": 1, "disagree": 0}, "mean_difference": -0.03, "mean_absolute_difference_as_percent_of_the_mean_size": 8.9, "mean_absolute_difference_in_changes_between_members_as_percent_of_their_mean_size": 9.3}, "r²SCAN-D4 against ωB97M-V": {"on_each_member's_sign": {"agree": 1, "disagree": 0, "too_close_to_tell": 1}, "on_each_pair's_order": {"agree": 1, "disagree": 0}, "mean_difference": -0.09, "mean_absolute_difference_as_percent_of_the_mean_size": 20.0, "mean_absolute_difference_in_changes_between_members_as_percent_of_their_mean_size": 14.0}, "B2GP-PLYP-D3(BJ) against ωB97M-V": {"on_each_member's_sign": {"agree": 1, "disagree": 0, "too_close_to_tell": 1}, "on_each_pair's_order": {"agree": 1, "disagree": 0}, "mean_difference": 0.065, "mean_absolute_difference_as_percent_of_the_mean_size": 14.4, "mean_absolute_difference_in_changes_between_members_as_percent_of_their_mean_size": 3.5}, "CCSD(T) against ωB97M-V": {"on_each_member's_sign": {"agree": 1, "disagree": 0, "too_close_to_tell": 1}, "on_each_pair's_order": {"agree": 1, "disagree": 0}, "mean_difference": -0.06, "mean_absolute_difference_as_percent_of_the_mean_size": 13.3, "mean_absolute_difference_in_changes_between_members_as_percent_of_their_mean_size": 2.3}}}]}